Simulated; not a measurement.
{"formula": "Ca5ZnO6", "space_group": "C2/m", "property": "band gap under pressure", "method": {"name": "r²SCAN, from cells of slightly less and more volume with the shape and atoms relaxed, at 0 K", "program": "dft", "known_error": "In our tests of r²SCAN on nine mostly stiff crystals without moments, the gap's dE/d ln V was on average 1.0 eV from the measured one and its dE/dP 7 meV per GPa, though a soft crystal's error per GPa can be many times that."}, "notes": ["The remaining notes are on the crystal's structure and ground state.", "The gap in r²SCAN is typically 20 to 30% too narrow, by our tests."], "values": {"gap_slope_with_pressure_meV_per_GPa": 61.9, "gap_slope_with_log_volume_eV": -7.67, "least_direct_gap_slope_with_log_volume_eV": -7.71, "hydrostatic_bulk_modulus_GPa": 124}, "structure": {"cell": {"a": 5.769, "b": 10.009, "c": 5.758, "beta": 109.37}, "sites": [["Ca", "2a", 0, 0, 0], ["Ca", "4g", 0, 0.3361, 0], ["Ca", "4h", 0, 0.1672, 0.5], ["Zn", "2d", 0, 0.5, 0.5], ["O", "4i", 0.2589, 0, 0.7417], ["O", "8j", 0.2444, 0.3381, 0.7465]], "relaxed_in": "r²SCAN", "starting_structure": "a calculated one from the Alexandria database"}, "ground_state": {"method": "r²SCAN", "program": "dft", "energy_above_hull_meV_per_atom": 58, "band_gap_eV": 4.18, "magnetic_order": "none"}, "notes_on_the_results": {"notes": ["With 2% less and more volume (steps of 0.02 in ln V), and the shape and atoms relaxed, the pressure changes by +2.59 and −2.37 GPa, which is a bulk modulus of 124 GPa. Each 1% of volume changes a by 0.33%, b by 0.35% and c by 0.32%, and the angles too.", "The r²SCAN gap changes by +155 meV when squeezed and by −152 meV when stretched, so dE/d ln V is −7.67 eV and dE/dP is 61.9 meV per GPa.", "The least direct gap changes by +156 meV when squeezed and by −152 meV when stretched, so its dE/d ln V is −7.71 eV and its dE/dP is 62.2 meV per GPa."]}, "run_times": {"this_property": ["r²SCAN relaxation in a fixed cell, 7 runs (12 atoms, 294 k-points): from 10 s (3 steps) to 16 s (4 steps) on 16 vCPUs (AMD EPYC), summing to 91 s.", "r²SCAN single point with band energies, 3 runs (12 atoms, 4×4×4 k-mesh): from 17 s (bands at 76 k-points) to 19 s (bands at 75 k-points) on 4 vCPUs (AMD EPYC), summing to 54 s.", "Together these used 28 vCPU-minutes."]}}